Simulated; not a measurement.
{"formula": "Cs6O(AsO4)Br", "space_group": "F-43m", "property": "refractive index and optical absorption", "method": {"name": "r²SCAN+rVV10 by independent particles, moved to HSE06's gap, without excitons, local fields, phonons or spin–orbit coupling", "program": "dft", "known_error": "In our tests on 54 crystals with direct gaps over 1.2 eV, it missed the refractive index measured below the gap by 3% on average, while Abbe numbers were about a quarter too high, and absorption near the edge was often only half the measured."}, "notes": ["The onsets share the error of HSE06's gap. In our tests on 150 semiconductors to which it gave 1 to 4 eV, HSE06 missed the measured gap by 0.3 eV on average, and was up to about 1 eV too narrow in ionic ones.", "The remaining notes are on the crystal's structure and ground state.", "The gap in r²SCAN+rVV10 is typically 20 to 30% too narrow, by our tests."], "structure": {"cell": {"a": 11.579}, "sites": [["Cs", "24f", 0.2415, 0, 0], ["As", "4c", 0.25, 0.25, 0.25], ["O", "4a", 0, 0, 0], ["O", "16e", 0.3347, 0.3347, 0.3347], ["Br", "4d", 0.75, 0.75, 0.75]], "relaxed_in": "r²SCAN+rVV10", "starting_structure": "a calculated one, made by putting other elements into a structure from the Materials Project or the Crystallography Open Database and relaxing it with the learned potential PET-OMat"}, "values": {"refractive_index_at_long_wavelengths": 1.72, "electronic_permittivity": 2.96, "refractive_index_at_589_nm": 1.76, "abbe_number": 22, "onset_of_direct_absorption_at_1_per_μm_eV": 3.38, "onset_above_band_gap_eV": 0.24, "onset_of_direct_absorption_at_10_per_μm_eV": 4.17, "direct_absorption_at_589_nm_per_μm": 0, "efficiency_of_an_ideal_solar_cell_0.5_μm_thick_by_direct_absorption_percent": 1.7}, "ground_state": {"method": "r²SCAN+rVV10", "program": "dft", "energy_above_hull_meV_per_atom": 54, "magnetic_order": "none"}, "notes_on_the_results": {"notes": ["Every transition is moved up by 0.83 eV, which makes the least direct gap 3.26 eV, as in HSE06. The band gap in HSE06 is 3.14 eV, and without phonons nothing is absorbed between the two.", "The transition across r²SCAN+rVV10's least direct gap, at Γ, is weak: its Kane energy 2|p|²/m is 0.54 eV, as a mean over polarisations. That is summed over the 3 transitions within about 0.03 eV of the lowest. The first transition at that point whose mean Kane energy is 1 eV or more lies 0.91 eV higher.", "Up to 10 eV, the mean ε₂, smoothed by 0.1 eV, has peaks of 2.8 at 4.3 eV, 4.4 at 7.7 eV and 1.3 at 9.5 eV.", "Sunlight (AM1.5G) offers 1.2 mA/cm² above the band gap of 3.14 eV, of which a film 500 nm thick on a mirror, with no reflection at its front, absorbs 0.6 by direct transitions. With only the radiative loss of a perfect absorber with that gap, a film's efficiency would be 1.7%."]}, "run_times": {"this_property": ["HSE06 single point with band energies (13 atoms, 3×3×3 k-mesh, bands at 3 k-points): 11 s on 16 vCPUs (AMD EPYC).", "r²SCAN+rVV10 single point with independent-particle optics (13 atoms, 4×4×4 k-mesh, 122 bands, k·p interpolation between the k-points): 58 s on 4 vCPUs (Intel Xeon).", "r²SCAN+rVV10 single point with independent-particle optics (13 atoms, 4×4×4 k-mesh, 1 k-point for the optics, 25 empty bands): 49 s on 4 vCPUs (Intel Xeon).", "Together these used 10 vCPU-minutes."]}}